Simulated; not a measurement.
{"material": "amorphous SiO₂/largely crystalline HfO₂ with an oxide layer of Ac, at 10.9×10¹⁴ cations/cm²", "family": "thinner and thicker dipole layers between amorphous silica and largely crystalline hafnia", "design": {"dopant": "Ac", "codopant": null, "share": 50, "cations": 12}, "added_cations_1e14_per_cm2": {"Ac": 10.88}, "method": "Learned potentials made this structure. NEP89 quenched the two films, and PET-MAD relaxed them, and then, with every mass set to 25 u, melted the middle of the stack at 5000 K, held it at 3200 K for 4.5 ps, cooled it to 1400 K in 9 ps and then to 100 K, and relaxed it. r²SCAN at 500 eV (PAW, Γ point, dipole correction) then relaxed it for up to 12 steps, towards 0.12 eV/Å. Atoms tagged 0 stayed where the potentials put them, and those tagged 2 moved as one body. The undoped stacks' and crystalline oxides' values were calculated beforehand in the DFT code, with the same PAW files. A threshold shift is the vacuum step of a blank, which is the same stack with a layer of HfO₂, less this stack's. The blank's layer has as many cations as this one. What HSE06 adds to the blank is taken from a blank with eight. No cell was tested for whether bonds still join the silica to the hafnia.", "check_against_measurements": "At this dose the method failed its check. With La, Al and Y, mean shifts from the blank were 0.37 V off, where predicting no shift gives 0.29, though the three came out in the measured order. From the stack with no layer, which wasn't the check's zero, they were 0.20 V off. The measured values were interpolated or scaled from other doses, and the other elements and quantities are unchecked at this one. No measured shift was compared for Ac.", "limits": "There is no silicon channel, gate metal or fixed charge, and the layer was put at the interface by hand. The potentials have no explicit long-range electrostatics. PET-MAD's energies favour large dipoles more than r²SCAN's do, so it probably exaggerates differences between layers. The slab's free faces can set its gap. The melt's height is fixed by an assumed volume for each oxide, which the added thickness mostly repeats.", "note": "This is one small glass. Its step scatters from glass to glass by 0.6 to 1.2 V, depending on the layer, so only the mean of many is a prediction. A state's shares are as the DFT code divides it among the atoms, and another division would give other shares.", "zero_of_the_shifts": "The blank only adds HfO₂ to HfO₂, which should shift nothing, yet its vacuum step lies 0.41 ± 0.05 V from that of the stack with no layer, for an unknown cause. So the zero of these shifts is unsure by about that much, and those from the blank were mostly more negative than the measured ones.", "threshold_shift_of_all_cells_V": {"mean": -0.761, "standard_error": 0.081, "cells": 127, "mean_from_the_stack_with_no_layer": -0.349}, "r2SCAN": {"vacuum_step_hafnia_less_silica_eV": -1.393, "slab_gap_eV": 3.736, "highest_filled_state_shares": {"O": 0.92, "Si": 0.01, "Hf": 0.0, "Ac": 0.07}, "lowest_empty_state_shares": {"O": 0.49, "Si": 0.01, "Hf": 0.39, "Ac": 0.1}, "threshold_shift_V": 0.136, "largest_force_left_eV_per_angstrom": 0.102, "dopants": {"Ac": {"effective_coordination_number": 5.43, "oxygen_bond_angstrom": 2.527, "share_of_its_oxygens_on_Si": 0.4, "share_of_its_oxygens_on_Hf": 0.51}}, "Si_O_Si_bridges": 42, "oxygens_on_one_Si": 12, "O_O_bonds": 0}, "structure_from_the_learned_potentials": {"cell_angstrom": [10.5, 10.5, 32.0], "elements": "O Si Si O O Si Si O O Si O O Si O O O O O Si O O O O O O O O O Si O O Si O O O Si Si O O O Si O O O Si O O Si O O Si Si Si O Si O O O O Si O O Si Si Si O Si Si O O O O Hf Hf O Hf Hf O O O Hf Hf O O O O O O O O O O Hf O O O Hf Hf Hf O O O O O O Hf O Hf O O O O O O O O O Hf Hf Hf O O O Hf O O O Hf O O Hf Hf Hf O O Hf O O Hf O O Hf O Hf Ac O Ac O Ac O Ac O O O O Ac O Ac O Ac Ac O Ac O O Ac Ac O O Ac O O O O", "tags": "100010111110100100110000101010101110111100001000010111000110101000100110121112112212122212122221121221112221121211222221211111121211212222111122111111111111111111111111111111", "positions_angstrom": [[10.46, 10.386, 10.432], [2.773, 7.508, 6.349], [5.548, 6.995, 7.153], [3.584, 1.217, 8.094], [2.742, 1.144, 10.561], [3.217, 6.475, 8.859], [10.465, 4.948, 10.852], [3.087, 2.781, 12.702], [4.872, 10.224, 10.116], [6.286, 9.689, 10.796], [8.206, 2.408, 9.713], [2.497, 7.604, 7.948], [2.717, 1.26, 12.174], [8.548, 8.969, 6.191], [0.393, 4.509, 6.927], [1.253, 8.732, 12.165], [6.854, 7.806, 7.665], [10.115, 5.268, 9.29], [4.088, 1.055, 9.631], [6.155, 8.128, 11.045], [9.142, 8.653, 8.761], [6.147, 5.694, 6.391], [2.276, 0.732, 5.961], [8.913, 0.657, 7.728], [1.177, 4.032, 11.441], [10.33, 0.14, 5.584], [1.212, 3.777, 14.159], [8.212, 4.478, 7.635], [0.289, 10.13, 11.994], [4.796, 1.503, 5.811], [9.132, 4.248, 11.483], [2.027, 4.667, 6.881], [2.839, 6.949, 10.483], [1.165, 0.852, 12.615], [5.06, 2.265, 10.142], [0.05, 9.358, 9.182], [5.271, 3.842, 9.806], [3.767, 0.32, 12.916], [7.817, 8.576, 14.164], [4.18, 4.778, 10.422], [6.69, 4.342, 7.092], [7.545, 0.778, 5.468], [4.416, 7.71, 6.197], [2.776, 3.269, 6.472], [7.865, 10.003, 13.46], [5.593, 3.934, 8.234], [2.401, 5.958, 5.913], [9.656, 5.201, 7.743], [9.346, 6.672, 7.132], [9.425, 10.104, 12.843], [8.824, 0.057, 6.196], [2.116, 4.154, 12.838], [1.386, 7.476, 11.043], [0.785, 8.068, 9.728], [1.202, 10.078, 6.289], [2.55, 5.073, 8.369], [4.798, 6.534, 8.513], [0.313, 6.377, 11.605], [1.845, 7.712, 18.476], [6.364, 1.635, 6.225], [6.647, 4.292, 10.647], [6.475, 1.238, 7.807], [7.858, 3.279, 11.054], [3.366, 1.736, 6.578], [7.773, 1.135, 8.79], [0.888, 9.844, 7.879], [1.958, 6.974, 16.971], [8.456, 7.984, 7.457], [6.737, 3.186, 5.98], [5.075, 7.276, 14.244], [7.413, 10.438, 9.853], [1.851, 8.677, 5.695], [6.449, 5.649, 20.977], [4.594, 2.208, 26.107], [0.984, 5.119, 20.883], [1.639, 1.589, 19.887], [1.224, 3.682, 22.349], [2.843, 1.06, 26.531], [5.616, 4.241, 14.308], [4.568, 9.66, 20.602], [2.841, 10.126, 25.003], [6.346, 10.124, 25.002], [4.079, 4.266, 17.405], [4.594, 3.461, 24.525], [5.922, 1.776, 22.056], [6.346, 8.752, 26.472], [9.844, 8.751, 26.483], [8.105, 8.713, 24.52], [6.323, 9.592, 22.739], [2.842, 6.313, 26.532], [9.642, 7.288, 19.566], [4.594, 0.737, 24.716], [9.841, 4.871, 25.008], [8.093, 5.989, 24.712], [6.345, 1.06, 26.53], [3.003, 4.656, 22.823], [8.278, 8.735, 22.416], [4.593, 7.459, 26.103], [6.205, 0.197, 20.821], [1.086, 8.713, 24.52], [8.096, 3.463, 24.523], [10.155, 7.66, 22.313], [9.283, 9.465, 17.954], [8.182, 6.886, 16.996], [1.093, 0.74, 24.714], [2.84, 4.872, 25.01], [4.592, 5.986, 24.717], [1.082, 9.126, 22.411], [1.3, 5.489, 17.13], [6.345, 3.501, 26.478], [9.872, 4.617, 22.85], [8.096, 0.74, 24.711], [6.46, 6.653, 19.241], [9.528, 2.479, 16.452], [1.093, 3.462, 24.528], [2.84, 8.752, 26.471], [6.344, 6.311, 26.53], [8.096, 2.207, 26.105], [6.344, 4.873, 25.007], [4.577, 3.3, 22.315], [4.595, 8.712, 24.52], [8.957, 4.922, 15.223], [2.861, 9.99, 22.927], [0.422, 9.086, 18.966], [6.536, 1.477, 19.327], [9.742, 10.098, 22.906], [0.174, 2.286, 21.38], [8.095, 7.459, 26.103], [8.303, 4.626, 20.522], [9.839, 3.499, 26.481], [7.782, 8.019, 18.6], [5.279, 2.919, 18.339], [1.09, 7.46, 26.104], [4.982, 4.173, 20.436], [9.84, 6.307, 26.532], [9.844, 10.121, 25.005], [9.844, 1.056, 26.532], [1.091, 5.988, 24.716], [9.685, 6.038, 21.234], [7.808, 6.858, 21.883], [2.783, 2.488, 21.464], [4.307, 8.612, 22.35], [2.844, 3.502, 26.483], [1.093, 2.206, 26.109], [3.245, 8.668, 14.275], [6.901, 3.942, 17.7], [5.624, 5.786, 16.083], [2.471, 7.816, 21.644], [9.464, 7.138, 14.968], [6.279, 4.469, 22.752], [3.058, 6.024, 20.182], [1.142, 7.832, 15.85], [0.85, 2.941, 18.714], [4.923, 6.852, 21.616], [3.467, 1.859, 18.813], [2.079, 3.205, 16.74], [7.527, 2.547, 12.432], [5.498, 1.964, 13.955], [3.6, 10.324, 15.704], [7.811, 0.787, 17.134], [9.434, 2.934, 14.128], [6.467, 9.328, 17.886], [8.33, 2.732, 22.218], [6.695, 10.306, 12.341], [7.836, 9.51, 20.566], [9.156, 4.488, 17.773], [5.216, 6.136, 12.152], [3.532, 7.14, 16.641], [7.717, 0.724, 14.568], [4.036, 10.018, 17.872], [2.912, 5.522, 13.008], [1.552, 0.104, 18.327], [5.524, 1.673, 16.758], [0.801, 10.104, 20.653]]}, "structure_after_r2SCAN": {"cell_angstrom": [10.5, 10.5, 32.0], "elements": "O Si Si O O Si Si O O Si O O Si O O O O O Si O O O O O O O O O Si O O Si O O O Si Si O O O Si O O O Si O O Si O O Si Si Si O Si O O O O Si O O Si Si Si O Si Si O O O O Hf Hf O Hf Hf O O O Hf Hf O O O O O O O O O O Hf O O O Hf Hf Hf O O O O O O Hf O Hf O O O O O O O O O Hf Hf Hf O O O Hf O O O Hf O O Hf Hf Hf O O Hf O O Hf O O Hf O Hf Ac O Ac O Ac O Ac O O O O Ac O Ac O Ac Ac O Ac O O Ac Ac O O Ac O O O O", "tags": "100010111110100100110000101010101110111100001000010111000110101000100110121112112212122212122221121221112221121211222221211111121211212222111122111111111111111111111111111111", "positions_angstrom": [[10.502, 10.428, 10.386], [2.773, 7.508, 6.349], [5.548, 6.995, 7.153], [3.584, 1.217, 8.094], [2.711, 1.178, 10.447], [3.217, 6.475, 8.859], [10.444, 4.962, 10.842], [3.144, 2.848, 12.554], [4.891, 10.198, 10.045], [6.308, 9.67, 10.751], [8.226, 2.433, 9.655], [2.497, 7.604, 7.948], [2.766, 1.332, 12.052], [8.548, 8.969, 6.191], [0.393, 4.509, 6.927], [1.251, 8.752, 12.143], [6.854, 7.806, 7.665], [10.115, 5.268, 9.29], [4.108, 1.04, 9.611], [6.244, 8.104, 10.906], [9.142, 8.653, 8.761], [6.147, 5.694, 6.391], [2.276, 0.732, 5.961], [8.913, 0.657, 7.728], [1.148, 4.03, 11.388], [10.33, 0.14, 5.584], [1.331, 3.786, 14.062], [8.212, 4.478, 7.635], [0.339, 10.186, 11.946], [4.796, 1.503, 5.811], [9.095, 4.283, 11.438], [2.027, 4.667, 6.881], [2.832, 6.972, 10.45], [1.236, 0.896, 12.56], [5.079, 2.245, 10.121], [0.05, 9.358, 9.182], [5.244, 3.826, 9.797], [3.872, 0.376, 12.655], [7.95, 8.546, 13.97], [4.124, 4.755, 10.362], [6.69, 4.342, 7.092], [7.545, 0.778, 5.468], [4.416, 7.71, 6.197], [2.776, 3.269, 6.472], [7.905, 10.015, 13.376], [5.593, 3.934, 8.234], [2.401, 5.958, 5.913], [9.656, 5.201, 7.743], [9.346, 6.672, 7.132], [9.474, 10.213, 12.773], [8.824, 0.057, 6.196], [2.168, 4.207, 12.729], [1.39, 7.473, 11.04], [0.761, 8.06, 9.733], [1.202, 10.078, 6.289], [2.55, 5.073, 8.369], [4.798, 6.534, 8.513], [0.28, 6.395, 11.605], [2.003, 7.788, 18.167], [6.364, 1.635, 6.225], [6.63, 4.286, 10.602], [6.475, 1.238, 7.807], [7.842, 3.281, 11.004], [3.366, 1.736, 6.578], [7.773, 1.135, 8.79], [0.888, 9.844, 7.879], [2.131, 7.089, 16.643], [8.456, 7.984, 7.457], [6.737, 3.186, 5.98], [5.142, 7.418, 14.04], [7.439, 10.452, 9.838], [1.851, 8.677, 5.695], [6.696, 5.76, 20.552], [4.834, 2.283, 25.664], [1.232, 5.241, 20.458], [1.902, 1.656, 19.559], [1.466, 3.809, 21.911], [3.082, 1.134, 26.088], [5.557, 4.331, 14.116], [4.794, 9.743, 20.187], [3.08, 10.2, 24.56], [6.586, 10.199, 24.559], [4.223, 4.443, 17.358], [4.833, 3.536, 24.082], [6.115, 1.825, 21.743], [6.585, 8.826, 26.029], [10.083, 8.825, 26.04], [8.344, 8.788, 24.077], [6.563, 9.668, 22.331], [3.081, 6.387, 26.089], [9.834, 7.383, 19.164], [4.833, 0.811, 24.273], [10.081, 4.945, 24.565], [8.333, 6.064, 24.269], [6.584, 1.134, 26.087], [3.24, 4.746, 22.436], [8.528, 8.816, 21.982], [4.833, 7.533, 25.66], [6.428, 0.27, 20.458], [1.325, 8.787, 24.077], [8.335, 3.538, 24.08], [10.384, 7.729, 21.915], [9.483, 9.57, 17.551], [8.389, 7.0, 16.62], [1.332, 0.815, 24.271], [3.08, 4.947, 24.567], [4.832, 6.061, 24.274], [1.328, 9.171, 21.951], [1.504, 5.596, 16.747], [6.584, 3.575, 26.035], [10.111, 4.717, 22.432], [8.335, 0.814, 24.268], [6.662, 6.754, 18.822], [9.887, 2.588, 16.228], [1.332, 3.536, 24.084], [3.079, 8.827, 26.028], [6.583, 6.386, 26.087], [8.335, 2.281, 25.662], [6.583, 4.948, 24.564], [4.818, 3.374, 21.918], [4.834, 8.786, 24.077], [9.016, 4.963, 14.857], [3.083, 10.059, 22.502], [0.655, 9.241, 18.498], [6.886, 1.714, 19.158], [9.986, 10.175, 22.484], [0.417, 2.362, 21.03], [8.334, 7.533, 25.66], [8.546, 4.732, 20.091], [10.079, 3.573, 26.038], [8.021, 8.137, 18.197], [5.51, 3.08, 18.125], [1.33, 7.534, 25.661], [5.251, 4.23, 20.057], [10.08, 6.382, 26.089], [10.083, 10.195, 24.562], [10.083, 1.13, 26.09], [1.33, 6.062, 24.273], [9.929, 6.133, 20.796], [8.039, 6.947, 21.467], [3.026, 2.583, 21.128], [4.506, 8.66, 21.874], [3.083, 3.576, 26.04], [1.332, 2.28, 25.666], [3.342, 8.844, 14.079], [7.118, 3.998, 17.376], [5.838, 5.924, 15.87], [2.707, 7.885, 21.19], [9.708, 7.136, 14.523], [6.521, 4.575, 22.348], [3.321, 6.026, 19.576], [1.307, 8.008, 15.577], [1.181, 3.069, 18.465], [5.14, 6.916, 21.153], [3.758, 1.87, 18.603], [2.282, 3.136, 16.416], [7.543, 2.49, 12.337], [5.488, 1.935, 13.943], [3.711, 10.776, 15.333], [8.076, 1.017, 16.986], [9.547, 2.889, 13.901], [6.689, 9.522, 17.672], [8.548, 2.829, 21.725], [6.706, 10.287, 12.284], [8.088, 9.632, 20.181], [9.399, 4.7, 17.394], [5.262, 6.109, 12.1], [3.719, 7.333, 16.403], [7.769, 0.715, 14.488], [4.29, 10.201, 17.477], [2.846, 5.636, 12.857], [1.735, 0.28, 17.894], [5.678, 1.769, 16.578], [1.023, 10.176, 20.233]]}, "run_times": ["melt and quench of 2 cells with the learned potential PET-MAD, 64 runs (174 atoms): 2,699 to 5,147 s each on 4 vCPUs (AMD EPYC, Intel Xeon).", "r²SCAN relaxation, 128 runs (174 atoms): 419 to 4,135 s each on 16 vCPUs (AMD EPYC, Intel Xeon).", "a step, with no result as it stopped with an error, 8 runs: 7 to 9 s each on 16 vCPUs (AMD EPYC, Intel Xeon)."]}